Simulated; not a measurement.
{"formula": "ErPdSb", "space_group": "F-43m", "property": "band gap", "method": {"name": "HSE06, without phonons or spin–orbit coupling, but for the values that name the coupling", "program": "our DFT code", "known_error": "In our tests on nine compounds of Pd, Pt or Ir without moments, none an oxide, fluoride or chloride, HSE06 missed the measured gap by 0.3 eV on average, either way."}, "notes": ["HSE06's band edges were sought on its k-mesh, at points where the ground state's bands lie at or near their edges, and where its own levels pointed to a narrower gap. So a place that symmetry doesn't fix is usually taken from those bands, and is only rough.", "Real 4f levels can lie within the gap, and absorb light below it.", "Coordinates of k are in the reciprocal axes of the conventional cell.", "The remaining notes are on the crystal's structure and ground state.", "Er is calculated as trivalent, with its 4f electrons held in the core, so their moment and levels are left out. Its PAW file is pslibrary's, regenerated with an added f projector that was set by agreement with VASP.", "The ground state's values with spin–orbit coupling are our DFT code's without it, plus the changes that VASP finds in r²SCAN, since our DFT code can't add it with our PAW files that hold 4f electrons in the core."], "structure": {"cell": {"a": 6.518}, "sites": [["Er", "4a", 0, 0, 0], ["Pd", "4c", 0.25, 0.25, 0.25], ["Sb", "4b", 0.5, 0.5, 0.5]], "relaxed_in": "r²SCAN", "starting_structure": "a calculated one from the Materials Project"}, "values": {"band_gap_eV": 0.42, "gap_type": "indirect", "valence_top_at": "Γ", "conduction_bottom_at": "X", "least_direct_gap_eV": 1.28, "least_direct_gap_at": "near k = (0.08, 0.03, 0)", "band_gap_with_spin_orbit_eV": 0.36, "least_direct_gap_with_spin_orbit_eV": 1.2}, "measured": ["Measured: band gap 0.28 eV (polycrystal, Arrhenius slope of high-temperature resistivity)."], "ground_state": {"method": "r²SCAN", "program": "our DFT code", "energy_above_hull_meV_per_atom": 0, "band_gap_eV": 0.27, "band_gap_with_spin_orbit_eV": 0.21, "magnetic_order_without_4f_moments": "none"}, "notes_on_the_results": {"notes": ["The gap with spin–orbit coupling is HSE06's, less the 0.06 eV that the coupling takes from the gap in VASP's r²SCAN on this structure. That is only an estimate. The least direct gap with it is estimated in the same way. The coupling can't be added in our DFT code, since our PAW files with 4f electrons in the core are only scalar-relativistic."]}, "run_times": {"this_property": ["Our DFT code, HSE06 single point with band energies (3 atoms, 6×6×6 k-mesh, bands at 1 k-point): 20 s on 16 vCPUs (AMD EPYC)."]}}